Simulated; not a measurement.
{"film": "amorphous InGaZnO₄ (cooled at 3 K/ps)", "defect": "two H in an oxygen vacancy", "method": "Plane-wave PAW DFT in VASP 6.6.1, with the potentials In_d, Ga_d_GW, Zn, O and H, at 450 eV, in a periodic amorphous cell of about 72 metal atoms, made self-consistent at the one k-point (¼, ¼, ¼). Each run begins with a rough one in PBEsol, which in a charged cell gives a BRMIX warning, as it starts from neutral atoms. Every run is a single point at a structure that r²SCAN relaxed in our DFT code, in a cell that a learned potential had quenched. A defect's structure is a minimum from a search about one site. It needn't be the lowest there, nor its charge the stable one. The cell has one defect for about 100 O, and a uniform background cancels any charge. Its O are matched to the perfect film's by the least movement, which also names any vacant site, and a distance from the defect is from the nearest of that site and its H. r²SCAN and LAK are meta-GGAs, and HSE06 is a screened hybrid. A quadrupole coupling, as NMR sees it, is C_Q = eQV_zz/h, where V_zz is the largest principal value in size of the electric field gradient at the nucleus, with the atoms at rest and no spin. η is that tensor's asymmetry, from 0 to 1, and near 1 the sign of C_Q means little. Q is 2.85783 for ²H, −25.58 for ¹⁷O, 772 for ¹¹⁵In, 107 for ⁷¹Ga and 122 for ⁶⁷Zn, in mb (Pyykkö, Mol. Phys. 116, 1328, 2018), the last good to 8%. The cores are frozen, so their polarisation is left out. The atoms described are any H, any hydroxyl's O, the nearest metal to any H on metal and, where electrons are trapped, the nearby metal or pair of metals whose spheres gain most s electrons in r²SCAN. Beside an H, those must also match the metals that hold the electrons in our DFT code. If that leaves no O or no metal, the most changed one is added, which is that within 4 Å whose 1s level the defect moves most, up or down. In, Ga and Zn count as bonded to O within 2.65, 2.35 and 2.5 Å, and to H within 2.45, 2.2 and 2.25, and H to O within 1.3.", "film's_making": "The film is modelled by 8 cubic, periodic and stoichiometric cells of 168 atoms, with no surface and no hydrogen of their own. A learned potential cooled each from a melt, at 3 K/ps from 1,900 to 700 K, at no pressure. r²SCAN relaxed the cells to zero pressure, though a cube keeps a shear stress of about 1 GPa, and aged them: it put a vacancy (neutral, and +2) or a proton at each O, or a hydride beside each metal atom, relaxed, undid that and relaxed again, and kept any form that was over 0.04 eV lower with no O–O or metal–metal bond. A wider search can still find lower ones. A sputtered or ALD film isn't made so, and its structure may differ.", "known_errors": "Against PySCF's r²SCAN with all electrons in 11 small molecules, the gradients at In, Ga and Zn were on average 10 to 12% too small with the usual potentials, and 2 to 4% with semicore ones, which free the next s and p shells. With either they were about 4% too small at O, and 3% too large at H. In four cells of amorphous InGaZnO₄, semicore potentials raised In's by 10%, Ga's by 9% and Zn's by 4%. No value here is corrected for that. In five defects' cells with the usual potentials, a cutoff of 600 eV or four k-points moved an element's in r²SCAN by under 1% on average. No larger cell was tried, and no second code has repeated a film.", "lab_check": "Against seven measured couplings of Zn, Ga and O in crystalline oxides and hydroxides, r²SCAN's median miss was 20%, which misses our bar of 15%, LAK's 20% and HSE06's 18%. r²SCAN's were 20 to 26% too small at three Ga, 43% at the one Zn, and up to 17% too large at three O. With semicore potentials, which we tried afterwards, its median miss was 18%. We found none at In or H, or in a film.", "series": "Quadrupole couplings: pairs of H in oxygen vacancies in amorphous InGaZnO₄ (cooled at 3 K/ps)", "cell": {"name": "cell 5, site 91", "atoms_with_no_defect": "In24 Ga24 Zn24 O96", "side_Å": 12.88, "film's_density_g/cm³": 5.88}, "charge": "0", "hydrogen_is": "two H on metals", "metals_about_the_vacant_site_in_the_perfect_film": "InGaZn", "atoms_within_4_Å_of_the_defect_or_described_below,_by_their_numbers_in_this_cell,_xyz_in_Å": "the vacant site: -1.06 0.43 -0.74; H 167: 0.00 0.00 0.00; H 168: -1.30 0.53 -1.90; Zn 49: -0.36 1.23 1.03; In 12: -1.28 2.25 -1.74; Zn 57: -0.29 -1.30 1.14; O 147: -0.56 -1.62 -2.95; O 145: -1.40 2.70 0.33; Ga 37: -1.38 -0.68 -4.27; O 123: -1.00 0.12 2.50; O 82: 0.67 -2.49 -0.80; Ga 42: 1.13 -1.24 -2.20; O 72: 1.66 -1.47 1.68; O 144: -2.73 0.55 -4.33; Zn 59: -3.97 0.65 -2.85; O 141: -3.50 2.33 -1.75; O 84: 2.75 -0.15 -0.78; O 159: -2.09 -2.17 -0.03; O 139: 1.45 2.00 1.50; O 166: -3.43 0.36 0.95; O 105: 1.51 0.46 -2.92; Ga 33: -3.60 -1.12 -0.09; O 104: -1.00 3.10 -3.61; In 23: 2.88 0.26 1.30; O 125: -4.22 -0.92 -1.81; Ga 43: 2.55 1.51 -1.69; O 138: 1.18 2.88 -1.60; Zn 53: -4.13 1.93 0.08; O 100: -0.12 0.25 -5.29; Ga 29: -0.38 2.06 -5.04; O 153: -0.82 -2.90 2.22; In 11: -1.18 -3.29 -1.78; In 21: 2.10 -3.26 0.67", "nuclei": [{"nucleus": "²H of atom 167", "is": "an H on metal", "neighbours_(and_how_many_O_each_metal_has)": "Zn at 1.65 Å (3 O), Zn at 1.75 Å (5 O); nearest O at 2.69 and 2.70 Å", "C_Q_MHz": {"r²SCAN": -0.04, "LAK": -0.042, "HSE06": -0.042}, "η": {"r²SCAN": 0.79, "LAK": 0.79, "HSE06": 0.76}}, {"nucleus": "²H of atom 168", "is": "an H on metal", "neighbours_(and_how_many_O_each_metal_has)": "In at 1.73 Å (4 O); nearest O at 2.50 and 2.82 Å", "C_Q_MHz": {"r²SCAN": 0.059, "LAK": 0.062, "HSE06": 0.06}, "η": {"r²SCAN": 0.02, "LAK": 0.02, "HSE06": 0.01}}, {"nucleus": "¹⁷O of atom 123", "is": "the most changed O within 4 Å", "neighbours_(and_how_many_O_each_metal_has)": "Zn at 1.95 Å (3 O), Zn at 1.95 Å (4 O), Zn at 2.09 Å (5 O), In at 2.10 Å (5 O)", "from_the_defect_Å": 2.7, "in_the_perfect_film": "Zn at 1.93 Å (4 O), Zn at 2.00 Å (4 O), Zn at 2.06 Å (5 O), In at 2.15 Å (5 O)", "moved_from_there_Å": 0.31, "in_the_perfect_film_in_r²SCAN": {"C_Q_MHz": -2.96, "η": 0.35}, "C_Q_MHz": {"r²SCAN": -2.15, "LAK": -2.03, "HSE06": -2.33}, "η": {"r²SCAN": 0.74, "LAK": 0.72, "HSE06": 0.73}}, {"nucleus": "⁶⁷Zn of atom 49", "is": "the nearest metal to an H on metal", "neighbours": "O at 1.93, 1.95 and 2.03 Å; H at 1.65 Å; nearest metal Zn at 2.54 Å", "from_the_defect_Å": 1.65, "in_the_perfect_film": "O at 1.92, 1.93, 2.02 and 2.06 Å; nearest metal Zn at 2.85 Å", "moved_from_there_Å": 0.19, "in_the_perfect_film_in_r²SCAN": {"C_Q_MHz": 24.7, "η": 0.35}, "C_Q_MHz": {"r²SCAN": -14.0, "LAK": -14.1, "HSE06": -14.6}, "η": {"r²SCAN": 0.68, "LAK": 0.69, "HSE06": 0.72}}, {"nucleus": "¹¹⁵In of atom 12", "is": "the nearest metal to an H on metal", "neighbours": "O at 2.08, 2.12, 2.22 and 2.55 Å; H at 1.73 Å; nearest metal Zn at 3.09 Å", "from_the_defect_Å": 1.73, "in_the_perfect_film": "O at 2.05, 2.12, 2.18, 2.18 and 2.35 Å; nearest metal Zn at 2.90 Å", "moved_from_there_Å": 0.18, "in_the_perfect_film_in_r²SCAN": {"C_Q_MHz": -299, "η": 0.64}, "C_Q_MHz": {"r²SCAN": 323, "LAK": 320, "HSE06": 337}, "η": {"r²SCAN": 0.62, "LAK": 0.62, "HSE06": 0.6}}], "other_atoms_within_4_Å": {"columns": "the atom (and its neighbours), its distance from the defect in Å, C_Q in MHz in the perfect film in r²SCAN, the same here in r²SCAN, LAK and HSE06, and η here in r²SCAN", "rows": ["Zn 57 (5 O and 1 H, was 5 O) 1.75 -15.4 -16.5 -17.1 -17.4 0.54", "O 147 (InGa2) 2.50 5.17 5.52 5.22 5.72 0.45", "O 145 (InGaZn, was InGaZn2) 2.53 -2.14 4.46 4.25 4.60 0.79", "Ga 37 (4 O) 2.66 -17.2 -18.9 -19.0 -19.9 0.19", "O 82 (In2GaZn) 2.70 3.03 4.63 4.40 4.85 0.48", "Ga 42 (4 O) 2.76 27.4 28.3 28.5 29.2 0.52", "O 72 (In3Zn) 2.78 -1.84 -1.97 -1.86 -2.09 0.19", "O 144 (GaZn2) 2.82 4.36 4.86 4.51 5.02 0.29", "Zn 59 (4 O) 2.84 -17.1 21.7 22.1 22.1 0.61", "O 141 (InZn3) 2.85 2.56 -1.93 -1.83 -2.06 0.50", "O 84 (InGa2) 2.86 3.13 3.55 3.38 3.69 0.95", "O 159 (InGa2Zn) 2.89 -3.90 -2.90 -2.72 -3.05 0.92", "O 139 (In2GaZn, was InGaZn) 2.89 3.71 -2.31 -2.25 -2.40 0.51", "O 166 (InGaZn, was In2GaZn) 2.91 -2.16 5.59 5.22 5.77 0.47", "O 105 (Ga2Zn) 2.99 -4.55 -5.05 -4.83 -5.18 0.85", "Ga 33 (4 O) 3.05 12.3 12.5 12.4 12.9 0.54", "O 104 (InGaZn2, was InGaZn) 3.11 4.63 4.10 3.94 4.20 0.47", "In 23 (5 O) 3.17 411 284 280 297 0.42", "O 125 (GaZn2, was InGaZn2) 3.26 -2.34 4.52 4.23 4.68 0.08", "Ga 43 (5 O) 3.41 11.0 14.5 14.5 14.8 0.44", "O 138 (In2GaZn) 3.43 2.42 2.18 2.12 2.21 0.60", "Zn 53 (4 O, was 5 O) 3.50 -17.9 13.1 13.5 13.6 0.22", "O 100 (InGa2) 3.60 5.42 5.60 5.31 5.79 0.49", "Ga 29 (4 O) 3.61 21.6 23.4 23.4 24.3 0.51", "O 153 (Ga2Zn) 3.74 4.26 4.52 4.11 4.74 0.42", "In 11 (6 O) 3.82 173 181 178 192 0.91", "In 21 (5 O, was 6 O) 3.93 240 -299 -297 -314 0.92"]}, "run_times": ["r²SCAN ground state, with core levels and field gradients, in VASP, 2 runs (168 to 169 atoms): 602 to 863 s each on 16 vCPUs (AMD EPYC).", "LAK ground state, with core levels and field gradients, in VASP (169 atoms): 1,328 s on 16 vCPUs (AMD EPYC).", "HSE06 ground state, with core levels and field gradients, in VASP (169 atoms): 2,773 s on 16 vCPUs (Intel Xeon)."]}